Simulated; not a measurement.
{"material": "Al0.75Sc0.25N with In on 8.33% of the cation sites, stress-free", "wanted": "its permittivity, stiffness and piezoelectric constants", "series": ["Wurtzites with 4 In on cation sites, in a cell of 48 formula units, stress-free: the host changes", "Al0.75Sc0.25N with 4 X on cation sites, in a cell of 48 formula units, stress-free: the element X changes", "Al0.75Sc0.25N with n In on cation sites, in a cell of 48 formula units, stress-free: the number n changes"], "method": "Plane-wave PAW DFT in our DFT code, at 0 K, in a neutral periodic cell of 48 formula units, Al32Sc12In4N48, with a smooth cutoff centred at 570 eV (510 in HSE06). Structures were searched with the learned potential PET-MAD, and relaxed on the forces of r²SCAN+rVV10. The cations are in one fixed quasi-random arrangement. The cell's a and c are relaxed, and it keeps its hexagonal shape. Values in r²SCAN, PBEsol, LDA and HSE06 are each relaxed again in that functional, on its own lattice. Gaps are between the last filled and the first empty level on four k-points that include Γ, after a search for lower electronic states. Optical permittivities and Born charges are by perturbation theory, on k-points that our DFT code refines. The ions' harmonic response, the stiffness and the Berry phases are by finite differences on the k-point (¼, ¼, ¼), and in HSE06 on those four points.", "definitions": "Permittivities are relative and at fixed strain, stiffnesses are at fixed field, and piezoelectric constants are the proper ones. All are those of one domain, with no part from moving walls, hopping defects or a change of phase. Axis 3 is c, from a cation to the anion that it bonds along c, and the tensors are averaged about it. d33f = e33/C33 and e31f = e31 − e33·C13/C33 are a clamped film's, kt² = e33²/(e33² + ε₀·ε33·C33), and the sound speed is the longitudinal one at open circuit. The effective polar frequency is that at which one vibration with all the Born charges' strength would give the ions' part of the permittivity. The shifts are means along axis 3, for a field or a strain along it, and linearity is tested only there. Coordinations are Hoppe's effective ones.", "known_errors": ["Mean errors of r²SCAN+rVV10 against measurements at room temperature, with marks that were set beforehand: undoped wurtzites' stiffness, 5% on 15 values (mark 10%); undoped wurtzites' piezoelectric constants, 17% on 6 values (mark 20%); undoped wurtzites' static permittivity, 8% on 5 values (mark 15%); AlScN's stiffness, 5% on 14 values (mark 10%) and 8% on 6 changes with doping (mark 50%); AlScN's piezoelectric constants e, 10% on 11 values (mark 20%) and 22% on 2 changes with doping (mark 50%); AlScN's piezoelectric constants d, 13% on 7 values (mark 30%); d33 in wurtzite alloys other than AlScN, 57% on 4 values (mark 30%), which misses; their gain in d33, 37% on 6 changes with doping (mark 50%); AlN alloys' coupling, 36% on 7 values (mark 30%) and 65% on 2 changes with doping (mark 50%), which misses; AlN alloys' sound speed, 6% on 5 values (mark 7%) and 20% on 3 changes with doping (mark 50%); AlN alloys' static permittivity, 19% on 8 values (mark 20%); wurtzites' optical permittivity, 12% on 11 values (mark 10%) and 37% on 5 changes with doping (mark 50%), which misses.", "For AlN and its alloys alone, the sizes were off by these amounts: static permittivity −35 to +15% (9 values); constants e −13 to +24% (14 values); constants d −22 to +28% (9 values); coupling −4 to +94% (7 values); stiffness −16 to +14% (19 values); optical permittivity −6 to −3% (3 values).", "Most alloys' measured values are films' or resonators', and laboratories differ by up to about half, so that error may not all be the method's. Strained films, GaN's piezoelectric constants and hosts other than AlN, GaN and ZnO weren't checked against measurements.", "Against denser k-meshes, in three alloys, the semilocal permittivities, stiffnesses and e33 moved by 0.2% at most, and the shears' e by under 2%.", "In 8 polar cells VASP, along our DFT code's patterns of shifts, differed on average by 12.6% in the ions' part of ε33, 1.2% in e33 and 0.3% in C33.", "In 12 nitride alloys, the standard deviation between two or three quasi-random arrangements was 0 to 8% in e33, 1 to 12% in d33f and 0 to 5% in ε33."], "phases": {"wurtzite": {"static_permittivity_33": {"r²SCAN+rVV10": 12.09, "r²SCAN": 12.12, "PBEsol": 12.87, "LDA": 12.6, "HSE06": 11.93}, "static_permittivity_11": {"r²SCAN+rVV10": 9.34, "r²SCAN": 9.39, "PBEsol": 9.91, "LDA": 9.7, "HSE06": 9.16}, "optical_permittivity_33": {"r²SCAN+rVV10": 5.19, "r²SCAN": 5.17, "PBEsol": 5.68, "LDA": 5.61, "HSE06": 4.95}, "optical_permittivity_11": {"r²SCAN+rVV10": 4.97, "r²SCAN": 4.95, "PBEsol": 5.4, "LDA": 5.33, "HSE06": 4.75}, "e33_C_per_m2": {"r²SCAN+rVV10": 2.07, "r²SCAN": 1.99, "PBEsol": 2.14, "LDA": 2.25, "HSE06": 2.07}, "e31_C_per_m2": {"r²SCAN+rVV10": -0.69, "r²SCAN": -0.66, "PBEsol": -0.7, "LDA": -0.74, "HSE06": -0.67}, "e15_C_per_m2": {"r²SCAN+rVV10": -0.3, "r²SCAN": -0.28, "PBEsol": -0.31, "LDA": -0.33, "HSE06": -0.29}, "d33_pm_per_V": {"r²SCAN+rVV10": 13.5, "r²SCAN": 12.7, "PBEsol": 15.9, "LDA": 16.5, "HSE06": 13.5}, "d31_pm_per_V": {"r²SCAN+rVV10": -5.2, "r²SCAN": -4.9, "PBEsol": -6.1, "LDA": -6.3, "HSE06": -5.2}, "d15_pm_per_V": {"r²SCAN+rVV10": -3.1, "r²SCAN": -3.0, "PBEsol": -3.5, "LDA": -3.5, "HSE06": -3.0}, "d33f_pm_per_V": {"r²SCAN+rVV10": 8.26, "r²SCAN": 7.92, "PBEsol": 9.3, "LDA": 9.45, "HSE06": 8.28}, "e31f_C_per_m2": {"r²SCAN+rVV10": -1.73, "r²SCAN": -1.64, "PBEsol": -1.85, "LDA": -1.98, "HSE06": -1.72}, "thickness_coupling_kt2_percent": {"r²SCAN+rVV10": 13.8, "r²SCAN": 12.8, "PBEsol": 14.9, "LDA": 16.0, "HSE06": 13.9}, "C33_GPa": {"r²SCAN+rVV10": 251, "r²SCAN": 252, "PBEsol": 230, "LDA": 238, "HSE06": 250}, "C11_GPa": {"r²SCAN+rVV10": 314, "r²SCAN": 313, "PBEsol": 295, "LDA": 310, "HSE06": 317}, "C12_GPa": {"r²SCAN+rVV10": 144, "r²SCAN": 141, "PBEsol": 140, "LDA": 149, "HSE06": 143}, "C13_GPa": {"r²SCAN+rVV10": 126, "r²SCAN": 123, "PBEsol": 124, "LDA": 132, "HSE06": 126}, "C44_GPa": {"r²SCAN+rVV10": 96, "r²SCAN": 97, "PBEsol": 89, "LDA": 93, "HSE06": 98}, "sound_speed_along_c_km_per_s": {"r²SCAN+rVV10": 8.77, "r²SCAN": 8.77, "PBEsol": 8.47, "LDA": 8.56, "HSE06": 8.77}, "gap_eV": {"r²SCAN+rVV10": 3.67, "r²SCAN": 3.69, "PBEsol": 3.14, "LDA": 3.31, "HSE06": 4.44}, "lattice_constants_A": {"r²SCAN+rVV10": [3.25, 5.077], "r²SCAN": [3.254, 5.09], "PBEsol": [3.254, 5.075], "LDA": [3.229, 5.028], "HSE06": [3.251, 5.076]}, "what_explains_them_in_r²SCAN+rVV10": {"c_over_a": 1.562, "mean_u": 0.389, "least_and_most_buckling_of_a_column_A": [0.36, 0.68], "volume_per_cation_site_A3": 23.22, "density_g_per_cm3": 3.776, "by_element": {"Al": {"coordination": 4.0, "bond_A": 1.906, "bader_charge_e": 2.49, "born_charge_11_33_e": [2.62, 2.73], "shift_against_N_pm_per_MV_per_cm": 0.24, "shift_against_N_pm_per_percent_of_strain": 0.88}, "In": {"coordination": 4.0, "bond_A": 2.122, "bader_charge_e": 1.54, "born_charge_11_33_e": [2.68, 2.88], "shift_against_N_pm_per_MV_per_cm": 0.33, "shift_against_N_pm_per_percent_of_strain": 1.57}, "Sc": {"coordination": 4.0, "bond_A": 2.078, "bader_charge_e": 1.89, "born_charge_11_33_e": [2.99, 3.25], "shift_against_N_pm_per_MV_per_cm": 0.44, "shift_against_N_pm_per_percent_of_strain": 2.29}, "N": {"coordination": 3.8, "bond_A": 1.946, "bader_charge_e": -2.26, "born_charge_11_33_e": [-2.72, -2.87]}}, "largest_shear_stress_that_the_held_shape_leaves_GPa": 0.3, "effective_polar_frequency_11_33_per_cm": [605, 509], "ions'_part_of_the_permittivity_33": {"linear": 6.9, "between fields of ±1 MV/cm": 6.89}, "with_the_ions_clamped": {"e33_C_per_m2": -0.55, "C33_GPa": 382}, "ions'_part_of_e33_C_per_m2": {"linear": 2.62, "between strains of ±0.5%": 2.62}}}}, "changes": {"from": "AlN with Sc on 25% of the cation sites, stress-free", "the wurtzite phase's static permittivity along c": {"r²SCAN+rVV10": 0.12, "r²SCAN": 0.14, "PBEsol": 0.07, "LDA": 0.02, "HSE06": 0.07, "methods_agree_on_the_sign": "too close to tell"}, "the wurtzite phase's e33, in C/m²": {"r²SCAN+rVV10": -0.18, "r²SCAN": -0.18, "PBEsol": -0.22, "LDA": -0.24, "HSE06": -0.2, "methods_agree_on_the_sign": "yes"}, "the wurtzite phase's d33 with its plane clamped, in pm/V": {"r²SCAN+rVV10": -0.8, "r²SCAN": -0.74, "PBEsol": -1.25, "LDA": -1.39, "HSE06": -0.92, "methods_agree_on_the_sign": "yes"}, "the wurtzite phase's thickness coupling kt², in %": {"r²SCAN+rVV10": -2.3, "r²SCAN": -2.2, "PBEsol": -3.1, "LDA": -3.5, "HSE06": -2.7, "methods_agree_on_the_sign": "yes"}, "the wurtzite phase's C33, in GPa": {"r²SCAN+rVV10": 3, "r²SCAN": 1, "PBEsol": 6, "LDA": 8, "HSE06": 4, "methods_agree_on_the_sign": "too close to tell"}}, "r²SCAN+rVV10_structure_of_the_wurtzite_phase": {"cell_A": [[9.749, 0.0, 0.0], [0.0, 11.258, 0.0], [0.0, 0.0, 10.154]], "fractional_positions": {"Al": "0.0000 0.0030 0.9999; 0.1613 0.2485 0.0082; 0.9990 0.1610 0.2516; 0.1634 0.4076 0.2517; 0.9935 0.9997 0.5010; 0.1547 0.2489 0.4967; 0.9956 0.1586 0.7512; 0.0023 0.4969 0.0062; 0.1587 0.9235 0.2572; 0.9958 0.4995 0.5022; 0.1585 0.7548 0.5110; 0.9906 0.6695 0.7491; 0.1594 0.9199 0.7467; 0.3319 0.1725 0.2621; 0.5018 0.4081 0.2623; 0.5092 0.2469 0.4996; 0.3315 0.4962 0.0159; 0.5008 0.7547 0.9974; 0.5068 0.9233 0.2569; 0.5088 0.7549 0.5041; 0.5029 0.9157 0.7452; 0.8391 0.2412 0.0045; 0.6678 0.1612 0.2575; 0.6736 0.9978 0.5030; 0.8345 0.2436 0.5001; 0.6738 0.1592 0.7462; 0.8358 0.7552 0.9939; 0.8345 0.9241 0.2521; 0.6730 0.5036 0.5024; 0.8337 0.7534 0.5070; 0.6728 0.6790 0.7478; 0.8388 0.9170 0.7479", "In": "0.1649 0.4131 0.7556; 0.0009 0.6730 0.2523; 0.8349 0.4102 0.7491; 0.6661 0.5059 0.9971", "Sc": "0.1587 0.7515 0.9844; 0.3275 0.9993 0.0084; 0.5012 0.2493 0.0019; 0.3325 0.9956 0.4825; 0.3300 0.1607 0.7378; 0.5038 0.4158 0.7381; 0.3344 0.6761 0.2422; 0.3298 0.4997 0.4800; 0.3384 0.6714 0.7434; 0.6722 0.9955 0.9924; 0.8336 0.4085 0.2481; 0.6670 0.6756 0.2485", "N": "0.9998 0.0022 0.1905; 0.1636 0.2440 0.1975; 0.9963 0.1613 0.4384; 0.1460 0.4091 0.4382; 0.9976 0.9998 0.6884; 0.1468 0.2383 0.6813; 0.0011 0.1660 0.9424; 0.1673 0.4153 0.9661; 0.0118 0.4940 0.1899; 0.1704 0.7727 0.1850; 0.9977 0.6668 0.4613; 0.1453 0.9112 0.4425; 0.0003 0.5150 0.6850; 0.1509 0.7568 0.7027; 0.9815 0.6539 0.9383; 0.1546 0.9275 0.9321; 0.3325 0.0052 0.2260; 0.5019 0.2453 0.2103; 0.3314 0.1829 0.4510; 0.5176 0.4105 0.4507; 0.3319 0.9823 0.6902; 0.5162 0.2374 0.6864; 0.3200 0.1718 0.9451; 0.4823 0.4200 0.9424; 0.3338 0.4851 0.2111; 0.5012 0.7710 0.1829; 0.3324 0.6880 0.4549; 0.5200 0.9125 0.4419; 0.3347 0.5024 0.6789; 0.5163 0.7585 0.6885; 0.3437 0.6582 0.9592; 0.4946 0.9103 0.9315; 0.6675 0.0024 0.1999; 0.8325 0.2308 0.1919; 0.6708 0.1613 0.4448; 0.8332 0.4128 0.4568; 0.6709 0.9961 0.6953; 0.8354 0.2303 0.6853; 0.6810 0.1706 0.9327; 0.8488 0.4040 0.9631; 0.6531 0.4966 0.2076; 0.8321 0.7702 0.1792; 0.6712 0.6688 0.4525; 0.8341 0.9158 0.4425; 0.6685 0.5202 0.6902; 0.8348 0.7566 0.6932; 0.6679 0.6875 0.9375; 0.8512 0.9132 0.9340"}}, "run_times": ["one phase's search with PET-MAD, and its r²SCAN+rVV10 relaxations in our DFT code, 2 runs (96 atoms): 179 to 199 s each on 8 vCPUs (AMD EPYC).", "r²SCAN+rVV10 relaxations and responses to fields and strains, for 1 phase, in our DFT code (96 atoms): 58 s on one H200.", "the phases relaxed again in r²SCAN, in our DFT code, with steps from PET-MAD (96 atoms): 54 s on 8 vCPUs (AMD EPYC).", "r²SCAN relaxations and responses to fields and strains, for 1 phase, in our DFT code (96 atoms): 37 s on one H200.", "the phases relaxed again in PBEsol, in our DFT code, with steps from PET-MAD (96 atoms): 60 s on 8 vCPUs (AMD EPYC).", "PBEsol relaxations and responses to fields and strains, for 1 phase, in our DFT code (96 atoms): 39 s on one H200.", "the phases relaxed again in LDA, in our DFT code, with steps from PET-MAD (96 atoms): 43 s on 8 vCPUs (AMD EPYC).", "LDA relaxations and responses to fields and strains, for 1 phase, in our DFT code (96 atoms): 41 s on one H200.", "HSE06 relaxations and responses to fields and strains, for 1 phase, in our DFT code (96 atoms): 131 s on one H200."]}